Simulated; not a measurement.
{"formula": "Np2N", "space_group": "P-3m1", "property": "magnetic ground state among collinear orders", "method": {"name": "r²SCAN", "program": "dft", "known_error": "On compounds of Ce, Yb and the actinides in our tests, it told rightly whether a magnet has a net moment or is an antiferromagnet in 29 of 41, and gave moments to 30 of 43 that have no magnetic order."}, "notes": ["The moments are spins alone, and a site's is that within a sphere whose radius is about 0.4 of its atom's shortest bond.", "The values with spin–orbit coupling rest on a further run, with no atom moved and the spins started along c. All the others leave it out. A small change in an actinide's spin doesn't show that the coupling matters little.", "A partly filled 5f shell has several states in r²SCAN, and a calculation can end in one that is up to 0.1 eV per atom above the lowest, with another gap and another ranking of the magnetic orders. In our tests, r²SCAN's volumes for metals with moments on uranium, plutonium or americium ran from 6% too small to 15% too large.", "The moments on neptunium are the spins alone, without the orbital moment, which opposes the spin and is usually as large or larger. The real moments on neptunium, and their order, may be quite different, and in many such metals they vanish.", "DFT can miss strong correlation in the 5f bands of neptunium, so the real states at the Fermi level may be quite different."], "caution": "Some of these results are doubtful; see the notes after them.", "structure": {"cell": {"a": 3.378, "c": 4.383}, "sites": [["Np", "2d", "1/3", "2/3", 0.3344], ["N", "1a", 0, 0, 0]], "relaxed_in": "r²SCAN", "starting_structure": "a guess, made by putting other elements into another crystal's structure, and relaxing or resizing it with learned potentials"}, "values": {"magnetic_order": "antiferromagnetic", "kind_of_order_is_decided_in_this_method": true, "net_moment_μB_per_formula_unit": 0.0, "site_moments_μB": {"Np": [0.95, -0.95], "N": [0.08, -0.08]}, "with_spin_orbit": {"sizes_of_spin_moments_μB": {"Np": 0.0}}, "without_it_on_the_same_k_points": {"sizes_of_spin_moments_μB": {"Np": 0.96}}, "list_of_orders": [{"order": "the ground state's order (spins opposed in all of the Np–Np pairs at 2.41 Å)", "energy_meV_per_magnetic_atom": -1.8}, {"order": "no moments", "energy_meV_per_magnetic_atom": 0}]}, "ground_state": {"method": "r²SCAN", "program": "dft", "energy_above_hull_meV_per_atom": 9}, "notes_on_the_results": {"notes": ["By their coarse meshes of k-points, the list's energies can be several meV off.", "Spins are opposed in all of the Np–Np pairs at 2.43 Å and in none at 3.38 Å. The spins form (001) layers 1.4 to 2.9 Å apart, two up and two down. The pairs that N bridges at over 140° are Np–N–Np at 4.88 Å (180°), all parallel. Only some starts reach its moments, and DFT often gives such a metal moments that the real one lacks, so this one's may not be real.", "This is the lowest state found from 11 collinear starts. The list's distances and energies, per Np, are from rougher runs with fewer k-points, on the structure relaxed from parallel spins. With the two compared states relaxed and with the full k-points, this state lies 4.2 meV per Np below the state without moments.", "The moments vanish in a run with spin–orbit coupling, so the magnetic order that is given may exist only without it."]}}